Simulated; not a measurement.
{"formula": "HfMn6Sn6", "space_group": "P6/mmm", "property": "surface energy and work function", "of": {"face": "(0 0 0 1)", "termination": "half a plane of Sn, with Sn at 1.57 Å beneath it as cut"}, "method": {"name": "r²SCAN on a slab", "program": "dft", "known_error": "In our r²SCAN tests on four faces of Fe and Ni, work functions were 0.25 to 1.0 eV too low, and Fe's mean surface energy matched measurement; other magnets' are untested."}, "notes": ["The slab was started in the crystal's magnetic order, and no other was tried at the face.", "The surface stress is rough: in our test on one face of a metal, it went from 0.8 to 1.9 N/m with the mesh and the thickness.", "The moments are sizes, for each element's outermost atoms, however deep those lie. Each is within a sphere whose radius is about 0.4 of its atom's shortest bond, so a change in that bond at the face changes the value by that alone.", "The cut leaves half of one plane on each side, and a face that ends in a whole plane can have very different values.", "The cut breaks 30.1 Sn–Sn (3.14 to 3.57 Å) and 22.5 Mn–Sn (2.82 Å) bonds per nm², for the two new faces together.", "The slab is bare and stoichiometric. A learned potential (PET-OMat) chose its cut and starting positions, from which r²SCAN relaxed it. A reconstruction may have been missed, and no other thickness was tried.", "The values leave out spin–orbit coupling.", "The remaining notes are on the crystal's structure and ground state.", "r²SCAN can give a metal moments that are too large, or that the real one lacks, and can choose the wrong order.", "r²SCAN's large moments on Mn made several metals' volumes over 5% too large in our tests."], "structure": {"cell": {"a": 5.544, "c": 9.123}, "sites": [["Hf", "1a", 0, 0, 0], ["Mn", "6i", 0.5, 0, 0.2449], ["Sn", "2c", "1/3", "2/3", 0], ["Sn", "2d", "1/3", "2/3", 0.5], ["Sn", "2e", 0, 0, 0.3279]], "relaxed_in": "r²SCAN", "starting_structure": "a calculated one from the Materials Project", "slab": {"atoms": 52, "thickness_A": 18.2, "surface_cell": {"a": 5.54, "b": 9.6, "gamma": 90.0}}}, "values": {"surface_energy_J_per_m2": 0.88, "work_function_eV": 4.6, "tensile_surface_stress_averaged_over_directions_N_per_m": 1.0, "outer_atoms_move_out_from_slab_middle_A": {"Sn": 0.05}, "moment_within_spheres_of_topmost_atoms_μB": {"Mn": 3.85}, "their_moment_within_spheres_in_the_crystal_μB": {"Mn": 3.59}}, "ground_state": {"method": "r²SCAN", "program": "dft", "energy_above_hull_meV_per_atom": 13, "magnetic_order": "antiferromagnetic"}, "notes_on_the_results": {"notes": ["Another cut of this face gives 0.81 J/m², as the mean of its two sides."]}, "run_times": {"this_property": ["The learned potential PET-OMat, first guess at the structure, which DFT may not use (26 atoms): 10 s on 4 vCPUs (Intel Xeon).", "The learned potential PET-OMat, screening and relaxations of candidate slabs, 3 runs (at most 96 atoms): from 52 s (1 face) to 2.1 min (5 faces) on 16 vCPUs (AMD EPYC), summing to 4.2 min.", "r²SCAN relaxation in a fixed cell, 4 runs (spin-polarised, cell with vacuum): from 5 s (26 atoms, 49 k-points, 4 steps) to 15 s (78 atoms, 14 k-points, 6 steps) on one H100 GPU, summing to 41 s.", "r²SCAN relaxation in a fixed cell (78 atoms, 14 k-points, spin-polarised, cell with vacuum, 6 steps): 5.0 min on 16 vCPUs (AMD EPYC).", "r²SCAN single point, 2 runs (26 atoms, spin-polarised): 1.7 min (400 k-points) and 2.5 min (100 k-points, cell with vacuum) on 4 vCPUs (Intel Xeon 6975P-C).", "r²SCAN single point, 6 runs (spin-polarised): from 2.8 min (52 atoms, 60 k-points, cell with vacuum) to 16 min (78 atoms, 30 k-points, cell with vacuum) on 16 vCPUs, summing to 36 min.", "r²SCAN single point (26 atoms, 420 k-points, spin-polarised): 8 s on one H100 GPU.", "Together these used 12 vCPU-hours and 49 s of an H100.", "These runs were for 5 cuts of its faces together."]}}